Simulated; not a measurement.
{"formula": "BiGaSnO5", "space_group": "C2/c", "property": "electric field gradients and quadrupole couplings", "method": {"name": "r²SCAN", "program": "dft", "known_error": "In our tests on 74 crystals, 83 quadrupole couplings of various elements lay typically 10% from the measured ones, and within 25% four times in five, though small ones can be far off."}, "notes": ["The gradients are for atoms at rest. Vzz is the tensor's principal value of largest size. A coupling is the size of eQVzz/h, for the isotope's tabulated quadrupole moment Q (Stone, IAEA, INDC(NDS)-0833, 2021, and for Bi arXiv:2503.19488). A site's number counts its element's sites in the structure's order. The gradients are calculated with harder PAW data than usual, which can change the gradients at elements other than Bi by about a tenth.", "Spin–orbit coupling is left out, which can move the gradients at and beside Bi and Sn. In our tests it moved some heavy elements' by next to nothing, and Bi's in Bi₂Se₃ by over half.", "The remaining notes are on the crystal's structure and ground state.", "With spin–orbit coupling a gap in r²SCAN is usually too narrow, so it needn't be nearer the real one than the gap without."], "values": {"sites": {"Bi": {"Vzz_1e21_V_per_m2": 42.4, "asymmetry": 0.68, "Vzz_axis": "at 90° to its shortest bond (to O)", "isotope": "209Bi", "quadrupole_coupling_size_MHz": 433, "highest_NQR_line_MHz": 69.4}, "Ga": {"Vzz_1e21_V_per_m2": 3.1, "asymmetry": 0.29, "isotope": "69Ga", "quadrupole_coupling_size_MHz": 12.8, "highest_NQR_line_MHz": 6.5}, "Sn": {"Vzz_1e21_V_per_m2": 11.8, "asymmetry": 0.37}, "O1": {"Vzz_1e21_V_per_m2": -9.24, "asymmetry": 0.32, "isotope": "17O", "quadrupole_coupling_size_MHz": 5.72, "highest_NQR_line_MHz": 1.68}, "O2": {"Vzz_1e21_V_per_m2": 3.58, "asymmetry": 0.24, "isotope": "17O", "quadrupole_coupling_size_MHz": 2.22, "highest_NQR_line_MHz": 0.658}, "O3": {"Vzz_1e21_V_per_m2": 6.15, "asymmetry": 0.44, "isotope": "17O", "quadrupole_coupling_size_MHz": 3.81, "highest_NQR_line_MHz": 1.1}}}, "structure": {"cell": {"a": 6.805, "b": 9.292, "c": 7.356, "beta": 113.64}, "sites": [["Bi", "4e", 0, 0.3271, 0.25], ["Ga", "4e", 0, 0.6787, 0.25], ["Sn", "4a", 0, 0, 0], ["O", "4e", 0, 0.086, 0.25], ["O", "8f", 0.111, 0.2085, 0.6067], ["O", "8f", 0.1865, 0.4462, 0.9302]], "relaxed_in": "r²SCAN", "starting_structure": "a calculated one from the Alexandria database"}, "ground_state": {"method": "r²SCAN", "program": "dft", "energy_above_hull_meV_per_atom": 61, "magnetic_order": "none"}, "notes_on_the_results": {"notes": ["By Löwdin's projections, Bi's p orbital along the axis of Vzz holds 0.43 electrons, and the two across it 0.51 each on average. These counts move charge from anions to cations, so they compare only between sites with like neighbours, and to about 0.03 electron. In our tests an imbalance of under 0.2 electron followed the gradient poorly.", "The remaining notes are on the crystal's structure and ground state.", "Without spin–orbit coupling, a wide gap in r²SCAN of an oxide of Bi is typically within about 10% of the measured edge of absorption."]}, "run_times": {"this_property": ["r²SCAN single point with electric field gradients (16 atoms, 175 k-points, 800 eV cutoff): 15 s on 16 vCPUs (AMD EPYC).", "r²SCAN single point (16 atoms, 175 k-points): 10 s on 16 vCPUs (AMD EPYC).", "Together these used 6.7 vCPU-minutes."]}}